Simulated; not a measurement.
{"series": "A free film of monoclinic (P2₁/c) HfO2 with (-101) faces, 8 layers of cations thick, at its crystal's own lattice, with n × (O replaced by 2 F) on each face of the cell", "what_changes": "the number n", "about": "These values are gathered from the members' own records, and the series may have further members that aren't given here. A pair of members is compared in the methods that have both. The methods disagree on it if two put it in opposite orders, each by more than any stated margin, and it's otherwise too close to tell if one is within that margin. Signs are counted likewise. A percentage is null where the mean size is within the margin. Agreement between methods doesn't show that they're right.", "quantities": [{"quantity": "the mean surface energy of its two faces, against free HF and H2O at 0 K, in J/m²", "methods_and_checks": ["Single points, in VASP unless another code is named, on r²SCAN+rVV10 structures that the learned potential PET-MAD searched, at 0 K with static nuclei. One-shot HSE06 is HSE06's energy and levels on r²SCAN+rVV10's orbitals, without self-consistency. It hasn't been checked against measurements. A search with twice the effort, from another seed, found a lower form, by over 0.02 J/m², in 3 of 34 films with an ending or moved ions that keep their phase. The largest gain was 0.09 J/m², or 8% of their mean surface energy. The records give the forms so found, but a film with no such start may have missed as much."], "members": [{"member": "n = 1", "r²SCAN+rVV10": 0.518, "r²SCAN": 0.28, "PBEsol": 0.284, "LDA": 0.433, "one-shot HSE06": 0.194, "HSE06": 0.189}, {"member": "n = 2", "r²SCAN+rVV10": -0.335, "r²SCAN": -0.531, "PBEsol": -0.417, "LDA": -0.415, "one-shot HSE06": -0.507}, {"member": "n = 3", "note": "It lies on another cut of the crystal than the one that breaks the fewest bonds, on which it ended higher or left its phase. Its cut leaves part of a rumpled layer on each face, so each of its layers here joins parts of two. Like films may lie on either cut, and a difference between them can be mainly due to that. The bare film that its change counts from lies on another cut of the crystal, so that change includes rearranging the film from one cut to the other.", "r²SCAN+rVV10": -1.299, "r²SCAN": -1.432, "PBEsol": -1.211, "LDA": -1.386, "one-shot HSE06": -1.251}], "agreement": {"margin": 0.02, "all methods": {"on_each_member's_sign": {"agree": 3, "disagree": 0}, "on_each_pair's_order": {"agree": 3, "disagree": 0}}, "r²SCAN against r²SCAN+rVV10": {"on_each_member's_sign": {"agree": 3, "disagree": 0}, "on_each_pair's_order": {"agree": 3, "disagree": 0}, "mean_difference": -0.189, "mean_absolute_difference_as_percent_of_the_mean_size": 26.3, "mean_absolute_difference_in_changes_between_members_as_percent_of_their_mean_size": 5.8}, "PBEsol against r²SCAN+rVV10": {"on_each_member's_sign": {"agree": 3, "disagree": 0}, "on_each_pair's_order": {"agree": 3, "disagree": 0}, "mean_difference": -0.076, "mean_absolute_difference_as_percent_of_the_mean_size": 18.8, "mean_absolute_difference_in_changes_between_members_as_percent_of_their_mean_size": 17.7}, "LDA against r²SCAN+rVV10": {"on_each_member's_sign": {"agree": 3, "disagree": 0}, "on_each_pair's_order": {"agree": 3, "disagree": 0}, "mean_difference": -0.084, "mean_absolute_difference_as_percent_of_the_mean_size": 11.7, "mean_absolute_difference_in_changes_between_members_as_percent_of_their_mean_size": 0.4}, "one-shot HSE06 against r²SCAN+rVV10": {"on_each_member's_sign": {"agree": 3, "disagree": 0}, "on_each_pair's_order": {"agree": 3, "disagree": 0}, "mean_difference": -0.149, "mean_absolute_difference_as_percent_of_the_mean_size": 25.3, "mean_absolute_difference_in_changes_between_members_as_percent_of_their_mean_size": 20.5}}}, {"quantity": "the film's energy over the compound's usual crystal, against free HF and H2O at 0 K, in meV per cation", "methods_and_checks": ["Single points, in VASP unless another code is named, on r²SCAN+rVV10 structures that the learned potential PET-MAD searched, at 0 K with static nuclei. One-shot HSE06 is HSE06's energy and levels on r²SCAN+rVV10's orbitals, without self-consistency. It hasn't been checked against measurements. A search with twice the effort, from another seed, found a lower form, by over 0.02 J/m², in 3 of 34 films with an ending or moved ions that keep their phase. The largest gain was 0.09 J/m², or 8% of their mean surface energy. The records give the forms so found, but a film with no such start may have missed as much."], "members": [{"member": "n = 1", "r²SCAN+rVV10": 140.3, "r²SCAN": 75.8, "PBEsol": 77.0, "LDA": 117.2, "one-shot HSE06": 52.5, "HSE06": 51.2}, {"member": "n = 2", "r²SCAN+rVV10": -90.7, "r²SCAN": -143.8, "PBEsol": -112.8, "LDA": -112.3, "one-shot HSE06": -137.2}, {"member": "n = 3", "note": "It lies on another cut of the crystal than the one that breaks the fewest bonds, on which it ended higher or left its phase. Its cut leaves part of a rumpled layer on each face, so each of its layers here joins parts of two. Like films may lie on either cut, and a difference between them can be mainly due to that. The bare film that its change counts from lies on another cut of the crystal, so that change includes rearranging the film from one cut to the other.", "r²SCAN+rVV10": -351.5, "r²SCAN": -387.5, "PBEsol": -327.8, "LDA": -375.2, "one-shot HSE06": -338.5}], "agreement": {"margin": 3.0, "all methods": {"on_each_member's_sign": {"agree": 3, "disagree": 0}, "on_each_pair's_order": {"agree": 3, "disagree": 0}}, "r²SCAN against r²SCAN+rVV10": {"on_each_member's_sign": {"agree": 3, "disagree": 0}, "on_each_pair's_order": {"agree": 3, "disagree": 0}, "mean_difference": -51.2, "mean_absolute_difference_as_percent_of_the_mean_size": 26.4, "mean_absolute_difference_in_changes_between_members_as_percent_of_their_mean_size": 5.8}, "PBEsol against r²SCAN+rVV10": {"on_each_member's_sign": {"agree": 3, "disagree": 0}, "on_each_pair's_order": {"agree": 3, "disagree": 0}, "mean_difference": -20.6, "mean_absolute_difference_as_percent_of_the_mean_size": 18.7, "mean_absolute_difference_in_changes_between_members_as_percent_of_their_mean_size": 17.7}, "LDA against r²SCAN+rVV10": {"on_each_member's_sign": {"agree": 3, "disagree": 0}, "on_each_pair's_order": {"agree": 3, "disagree": 0}, "mean_difference": -22.8, "mean_absolute_difference_as_percent_of_the_mean_size": 11.7, "mean_absolute_difference_in_changes_between_members_as_percent_of_their_mean_size": 0.4}, "one-shot HSE06 against r²SCAN+rVV10": {"on_each_member's_sign": {"agree": 3, "disagree": 0}, "on_each_pair's_order": {"agree": 3, "disagree": 0}, "mean_difference": -40.4, "mean_absolute_difference_as_percent_of_the_mean_size": 25.3, "mean_absolute_difference_in_changes_between_members_as_percent_of_their_mean_size": 20.5}}}, {"quantity": "the film's gap, in eV", "methods_and_checks": ["Single points, in VASP unless another code is named, on r²SCAN+rVV10 structures that the learned potential PET-MAD searched, at 0 K with static nuclei. One-shot HSE06 is HSE06's energy and levels on r²SCAN+rVV10's orbitals, without self-consistency. The crystals' ionisation energies in HSE06, one-shot or self-consistent, against 9 from photoemission on oxides and GaN: 7% off on average (our mark is 10%), and 3 are too large in size; the changes between them are 71% off (mark 50%), and 24 of 27 go the right way. This missed our marks. A search with twice the effort, from another seed, found a lower form, by over 0.02 J/m², in 3 of 34 films with an ending or moved ions that keep their phase. The largest gain was 0.09 J/m², or 8% of their mean surface energy. The records give the forms so found, but a film with no such start may have missed as much. One-shot gaps are wider than self-consistent ones by 10% in TiO2, 32% in CeO2, and within 5% of them in our other compounds that had both."], "members": [{"member": "n = 1", "r²SCAN+rVV10": 4.71, "one-shot HSE06": 5.93, "HSE06": 5.83}, {"member": "n = 2", "r²SCAN+rVV10": 4.69, "one-shot HSE06": 5.9}, {"member": "n = 3", "note": "It lies on another cut of the crystal than the one that breaks the fewest bonds, on which it ended higher or left its phase. Its cut leaves part of a rumpled layer on each face, so each of its layers here joins parts of two. Like films may lie on either cut, and a difference between them can be mainly due to that. The bare film that its change counts from lies on another cut of the crystal, so that change includes rearranging the film from one cut to the other.", "r²SCAN+rVV10": 4.71, "one-shot HSE06": 5.93}], "agreement": {"margin": 0.05, "all methods": {"on_each_member's_sign": {"agree": 3, "disagree": 0}, "on_each_pair's_order": {"agree": 0, "disagree": 0, "too_close_to_tell": 3}}, "one-shot HSE06 against r²SCAN+rVV10": {"on_each_member's_sign": {"agree": 3, "disagree": 0}, "on_each_pair's_order": {"agree": 0, "disagree": 0, "too_close_to_tell": 3}, "mean_difference": 1.22, "mean_absolute_difference_as_percent_of_the_mean_size": 25.9, "mean_absolute_difference_in_changes_between_members_as_percent_of_their_mean_size": null}}}, {"quantity": "the crystal's ionisation energy through the film's faces, as their mean, in eV", "methods_and_checks": ["Single points, in VASP unless another code is named, on r²SCAN+rVV10 structures that the learned potential PET-MAD searched, at 0 K with static nuclei. One-shot HSE06 is HSE06's energy and levels on r²SCAN+rVV10's orbitals, without self-consistency. The crystals' ionisation energies in HSE06, one-shot or self-consistent, against 9 from photoemission on oxides and GaN: 7% off on average (our mark is 10%), and 3 are too large in size; the changes between them are 71% off (mark 50%), and 24 of 27 go the right way. This missed our marks. A search with twice the effort, from another seed, found a lower form, by over 0.02 J/m², in 3 of 34 films with an ending or moved ions that keep their phase. The largest gain was 0.09 J/m², or 8% of their mean surface energy. The records give the forms so found, but a film with no such start may have missed as much. One-shot gaps are wider than self-consistent ones by 10% in TiO2, 32% in CeO2, and within 5% of them in our other compounds that had both."], "members": [{"member": "n = 1", "r²SCAN+rVV10": 8.72, "one-shot HSE06": 9.46, "HSE06": 9.53}, {"member": "n = 2", "r²SCAN+rVV10": 9.27, "one-shot HSE06": 10.01}, {"member": "n = 3", "note": "It lies on another cut of the crystal than the one that breaks the fewest bonds, on which it ended higher or left its phase. Its cut leaves part of a rumpled layer on each face, so each of its layers here joins parts of two. Like films may lie on either cut, and a difference between them can be mainly due to that. The bare film that its change counts from lies on another cut of the crystal, so that change includes rearranging the film from one cut to the other.", "r²SCAN+rVV10": 8.91, "one-shot HSE06": 9.64}], "agreement": {"margin": 0.05, "all methods": {"on_each_member's_sign": {"agree": 3, "disagree": 0}, "on_each_pair's_order": {"agree": 3, "disagree": 0}}, "one-shot HSE06 against r²SCAN+rVV10": {"on_each_member's_sign": {"agree": 3, "disagree": 0}, "on_each_pair's_order": {"agree": 3, "disagree": 0}, "mean_difference": 0.737, "mean_absolute_difference_as_percent_of_the_mean_size": 8.2, "mean_absolute_difference_in_changes_between_members_as_percent_of_their_mean_size": 1.8}}}, {"quantity": "the energy of the change from the bare film, against free HF and H2O at 0 K, in eV for each (O replaced by 2 F)", "methods_and_checks": ["Single points, in VASP unless another code is named, on r²SCAN+rVV10 structures that the learned potential PET-MAD searched, at 0 K with static nuclei. One-shot HSE06 is HSE06's energy and levels on r²SCAN+rVV10's orbitals, without self-consistency. It hasn't been checked against measurements. A search with twice the effort, from another seed, found a lower form, by over 0.02 J/m², in 3 of 34 films with an ending or moved ions that keep their phase. The largest gain was 0.09 J/m², or 8% of their mean surface energy. The records give the forms so found, but a film with no such start may have missed as much."], "members": [{"member": "n = 1", "r²SCAN+rVV10": -2.883, "r²SCAN": -2.892, "PBEsol": -2.622, "LDA": -2.772, "one-shot HSE06": -2.768, "HSE06": -2.767}, {"member": "n = 2", "r²SCAN+rVV10": -2.366, "r²SCAN": -2.324, "PBEsol": -2.07, "LDA": -2.304, "one-shot HSE06": -2.143}, {"member": "n = 3", "note": "It lies on another cut of the crystal than the one that breaks the fewest bonds, on which it ended higher or left its phase. Its cut leaves part of a rumpled layer on each face, so each of its layers here joins parts of two. Like films may lie on either cut, and a difference between them can be mainly due to that. The bare film that its change counts from lies on another cut of the crystal, so that change includes rearranging the film from one cut to the other.", "r²SCAN+rVV10": -2.273, "r²SCAN": -2.199, "PBEsol": -1.953, "LDA": -2.237, "one-shot HSE06": -1.965}], "agreement": {"margin": 0.03, "all methods": {"on_each_member's_sign": {"agree": 3, "disagree": 0}, "on_each_pair's_order": {"agree": 3, "disagree": 0}}, "r²SCAN against r²SCAN+rVV10": {"on_each_member's_sign": {"agree": 3, "disagree": 0}, "on_each_pair's_order": {"agree": 3, "disagree": 0}, "mean_difference": 0.0357, "mean_absolute_difference_as_percent_of_the_mean_size": 1.7, "mean_absolute_difference_in_changes_between_members_as_percent_of_their_mean_size": 13.6}, "PBEsol against r²SCAN+rVV10": {"on_each_member's_sign": {"agree": 3, "disagree": 0}, "on_each_pair's_order": {"agree": 3, "disagree": 0}, "mean_difference": 0.292, "mean_absolute_difference_as_percent_of_the_mean_size": 11.7, "mean_absolute_difference_in_changes_between_members_as_percent_of_their_mean_size": 9.7}, "LDA against r²SCAN+rVV10": {"on_each_member's_sign": {"agree": 3, "disagree": 0}, "on_each_pair's_order": {"agree": 3, "disagree": 0}, "mean_difference": 0.0697, "mean_absolute_difference_as_percent_of_the_mean_size": 2.8, "mean_absolute_difference_in_changes_between_members_as_percent_of_their_mean_size": 12.3}, "one-shot HSE06 against r²SCAN+rVV10": {"on_each_member's_sign": {"agree": 3, "disagree": 0}, "on_each_pair's_order": {"agree": 3, "disagree": 0}, "mean_difference": 0.215, "mean_absolute_difference_as_percent_of_the_mean_size": 8.6, "mean_absolute_difference_in_changes_between_members_as_percent_of_their_mean_size": 31.6}}}, {"quantity": "the mean surface stress, in N/m", "methods_and_checks": ["Single points, in VASP unless another code is named, on r²SCAN+rVV10 structures that the learned potential PET-MAD searched, at 0 K with static nuclei. One-shot HSE06 is HSE06's energy and levels on r²SCAN+rVV10's orbitals, without self-consistency. It hasn't been checked against measurements. A search with twice the effort, from another seed, found a lower form, by over 0.02 J/m², in 3 of 34 films with an ending or moved ions that keep their phase. The largest gain was 0.09 J/m², or 8% of their mean surface energy. The records give the forms so found, but a film with no such start may have missed as much."], "members": [{"member": "n = 1", "r²SCAN+rVV10": 1.48}, {"member": "n = 2", "r²SCAN+rVV10": -1.01}, {"member": "n = 3", "note": "It lies on another cut of the crystal than the one that breaks the fewest bonds, on which it ended higher or left its phase. Its cut leaves part of a rumpled layer on each face, so each of its layers here joins parts of two. Like films may lie on either cut, and a difference between them can be mainly due to that. The bare film that its change counts from lies on another cut of the crystal, so that change includes rearranging the film from one cut to the other.", "r²SCAN+rVV10": -0.31}]}]}